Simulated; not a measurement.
{"formula": "Sr3B2S6", "space_group": "C2/c", "property": "Seebeck coefficient against doping and temperature", "of": {"carriers": "electrons"}, "method": {"name": "Boltzmann equation at a constant relaxation time, on HSE06's bands with spin–orbit coupling, as our own script fitted them to its levels and r²SCAN's", "program": "The DFT code and BoltzTraP2 26.3.1", "known_error": "In our only tests with gaps over 1 eV in r²SCAN, on three oxides and TiCoSb, whose gaps reach 2.2 eV, it fell short of all 14 measured coefficients, typically by a third. Our checks add no k-points between the lines that a note describes, so a value can occasionally be off by several times what they show, above all where many bands cross near an edge, as in a supercell."}, "notes": ["Each mass is that of one parabolic band with as many electrons and the same conductivity or Seebeck coefficient.", "The values without an axis are for grains of all orientations side by side. In so low a symmetry the axes are the conductivity's principal ones, which are found anew at each doping and temperature.", "While one sign of carrier conducts, the coefficient depends on how the relaxation time changes with energy, and not on its length. The second set of values has scattering in proportion to the density of states, which in doped crystals missed measurements by more, nearly always falling short, and sometimes had the wrong sign.", "The highest power factor is sought among the dopings of 10¹⁷ to 10²¹ per cm³ that give the coefficient the carriers' own sign, and leave the Fermi level within 0.5 eV of the gap.", "Doping only moves the Fermi level in the static crystal's bands, which is crude at 10²¹ per cm³. Phonon drag and polarons are left out, and whether the crystal can be so doped or so heated isn't calculated.", "The remaining notes are on the crystal's structure and ground state.", "The gap in r²SCAN is typically 20 to 30% too narrow, by our tests."], "values": {"net_doping_per_cm3": [1e+18, 1e+19, 1e+20, 1e+21], "seebeck_coefficient_microvolt_per_K": {"300 K": [-631, -433, -243, -79], "600 K": [-710, -511, -314, -122], "900 K": [-746, -547, -349, -153]}, "seebeck_coefficient_with_scattering_by_density_of_states_microvolt_per_K": {"300 K": [-568, -371, -188, -61], "600 K": [-670, -472, -278, -101], "900 K": [-718, -520, -323, -135]}, "seebeck_coefficient_by_axis_microvolt_per_K": {"best conducting": {"300 K": [-609, -412, -221, -88], "600 K": [-725, -527, -328, -130], "900 K": [-751, -553, -354, -152]}, "second": {"300 K": [-659, -461, -268, -63], "600 K": [-689, -490, -294, -105], "900 K": [-730, -532, -334, -143]}, "third": {"300 K": [-624, -426, -238, -93], "600 K": [-721, -523, -327, -145], "900 K": [-774, -576, -379, -188]}}, "conductivity_over_relaxation_time_1e18_per_ohm_m_s": {"300 K": [0.017, 0.16, 1.6, 14], "600 K": [0.014, 0.14, 1.3, 12], "900 K": [0.012, 0.12, 1.2, 10]}, "conductivity_over_relaxation_time_by_axis_1e18_per_ohm_m_s": {"best conducting": {"300 K": [0.025, 0.25, 2.3, 21], "600 K": [0.02, 0.2, 2.0, 19], "900 K": [0.018, 0.18, 1.8, 16]}, "second": {"300 K": [0.02, 0.2, 2.0, 16], "600 K": [0.017, 0.17, 1.7, 13], "900 K": [0.014, 0.14, 1.3, 11]}, "third": {"300 K": [0.005, 0.05, 0.46, 4.0], "600 K": [0.0042, 0.042, 0.41, 3.9], "900 K": [0.0039, 0.039, 0.39, 3.8]}}, "fermi_level_above_the_conduction_band_bottom_eV": {"300 K": [-0.12, -0.06, 0.0, 0.11], "600 K": [-0.31, -0.19, -0.07, 0.09], "900 K": [-0.51, -0.33, -0.15, 0.06]}, "conductivity_mass_in_electron_masses": {"300 K": [1.7, 1.7, 1.8, 2.1], "600 K": [2.1, 2.1, 2.1, 2.4], "900 K": [2.4, 2.4, 2.4, 2.7]}, "seebeck_mass_in_electron_masses": {"300 K": [2.9, 2.9, 3.0, 2.7], "600 K": [2.7, 2.7, 2.6, 2.3], "900 K": [2.4, 2.3, 2.3, 2.1]}, "highest_power_factor_over_relaxation_time_1e10_W_per_m_K2_s": {"300 K": 12, "600 K": 20, "900 K": 25}, "doping_at_that_power_factor_per_cm3": {"300 K": 4e+20, "600 K": 5e+20, "900 K": 7e+20}, "seebeck_coefficient_at_that_power_factor_microvolt_per_K": {"300 K": -147, "600 K": -176, "900 K": -186}, "gap_of_these_bands_eV": 3.3}, "structure": {"cell": {"a": 10.241, "b": 6.646, "c": 15.512, "beta": 102.3}, "sites": [["Sr", "4e", 0, 0.0192, 0.25], ["Sr", "8f", 0.1628, 0.4862, 0.5868], ["B", "8f", 0.1386, 0.3967, 0.8649], ["S", "8f", 0.0744, 0.2027, 0.9294], ["S", "8f", 0.111, 0.3416, 0.3923], ["S", "8f", 0.2218, 0.3069, 0.7801]], "relaxed_in": "r²SCAN", "starting_structure": "a measured one from the Crystallography Open Database"}, "ground_state": {"method": "r²SCAN", "program": "dft", "energy_above_hull_meV_per_atom": 0, "magnetic_order": "none"}, "notes_on_the_results": {"notes": ["The bands are r²SCAN's, corrected by a fit to HSE06's own levels at 34 k-points. Near the edges the fit misses a point that is left out of it by about 1 meV, on average.", "The bands have a gap of 3.30 eV, against a gap of 2.66 eV in r²SCAN with spin–orbit coupling.", "The sums count the calculated bands' states within 1.2 eV of the band edges, with BoltzTraP2's limit on the Fermi function's argument (fd._FD_XMAX) set to 60. For the second set, our script finds the mean squared velocity at each energy in bins of 0.005 meV, on up to eight randomly shifted k-meshes.", "BoltzTraP2 interpolated the bands from 1,073 k-points that symmetry leaves distinct, and misses further points near the edges by about 1 meV. The crystal's lattice planes lie up to 15.2 Å apart, so each k-point near a band edge was put on a line of 16 across the zone, at right angles to those planes. As a check, the sums were repeated with lines of half as many, and with a Fourier series that is smoother from one line to the next, each time with other random shifts. That changes the given tables of Seebeck coefficients and conductivities by 3% or less, with a coefficient's size taken as at least 86 μV/K and at most 500."]}, "run_times": {"this_property": ["r²SCAN+SOC single point with band energies, 16 runs (22 atoms, 24 k-points): from 14 s (bands at 4 k-points) to 3.4 min (bands at 97 k-points) on 16 vCPUs, summing to 27 min.", "Gaussian-process model of a hybrid's correction to the bands, 3 runs: 2 s each on 4 vCPUs (Intel Xeon), summing to 6 s.", "HSE06+SOC single point with band energies, 2 runs (22 atoms, 9 k-points, light settings): 3.2 min (bands at 12 k-points) and 3.3 min (bands at 18 k-points) on 32 vCPUs (AMD EPYC).", "BoltzTraP2, band interpolation and Boltzmann transport, 3 runs (22 atoms, 15 bands): from 19 s (541 irreducible k-points) to 37 s (1,073 irreducible k-points) on 4 vCPUs (AMD EPYC), summing to 92 s.", "Together these used 11 vCPU-hours."]}}